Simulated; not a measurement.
{"formula": "SiSeS", "space_group": "Ima2", "property": "relaxed structure and formation energy", "method": {"name": "r²SCAN+rVV10", "program": "dft", "known_error": "On crystals of molecules or chains in our tests, it missed measured formation enthalpies by 0.07 eV per atom and volumes by 3% on average. Its competing phases and elements may have used any of our builds. Put on one zero, their energies agreed within 0.13 meV per atom in nine of ten, but about one magnetic run in fifty ended in another state."}, "notes": ["A learned potential took the relaxation's first steps, and DFT finished it. No distortion of lower symmetry was looked for, except any that an order of spins or orbitals brings, so the crystal may be unstable against one.", "The hull is built from a list of measured and predicted phases of these elements, in the same method. Most of those were relaxed by a learned potential and then loosely by DFT, which in a few left the potential's cell as it was.", "The formation energy is relative to diamond Si, trigonal Se and orthorhombic S₈.", "The gap in r²SCAN+rVV10 is typically 20 to 30% too narrow, by our tests."], "values": {"formation_energy_eV_per_atom": -0.613, "energy_above_hull_meV_per_atom": 15, "cohesive_energy_eV_per_atom": 4.15, "band_gap_eV": 2.53, "gap_is_direct": false, "least_direct_gap_eV": 2.7, "density_g_per_cm3": 2.93, "volume_Å3_per_atom": 26.27, "magnetic_order": "none", "dimensions_of_bonding": 1, "is_polar": true, "nearest_neighbours_Å": {"Si–S": 2.14, "Si–Se": 2.27}, "neighbours": {"Si": "2 S at 2.14 Å and 2 Se at 2.27 Å [SiS₂Se₂ tetrahedron, angles 100 to 116°]", "Se": "2 Si at 2.27 Å (77° apart)", "S": "2 Si at 2.14 Å (83° apart)"}, "shortest_distances_of_other_pairs_Å": {"Si–Si": 2.84}, "lowest_mixture_of_other_formulas": [{"formula": "SiS2", "space_group": "P2_1/c", "share_of_atoms": 0.5, "formation_energy_eV_per_atom": -0.753, "structure_is_from": "the Materials Project"}, {"formula": "SiSe2", "space_group": "P2_1/c", "share_of_atoms": 0.5, "formation_energy_eV_per_atom": -0.504, "structure_is_by_analogy": true}], "energy_above_that_mixture_meV_per_atom": 15}, "measured": ["Measured on SiSSe (phase not stated): density 2.67 g/cm³ (orthorhombic, shock-synthesised, X-ray density).", "Measured on SiSSe (phase not stated): density 2.63 g/cm³ (orthorhombic, shock-synthesised)."], "structure": {"cell": {"a": 5.672, "b": 5.731, "c": 9.7}, "sites": [["Si", "4a", 0, 0, 0], ["Se", "4b", 0.25, 0.2289, 0.1238], ["S", "4b", 0.25, 0.6974, 0.383]], "relaxed_in": "r²SCAN+rVV10", "before_relaxation": {"source": "a calculated one from the Open Quantum Materials Database", "space_group": "Ima2", "cell": {"a": 5.738, "b": 5.923, "c": 10.214}, "sites": [["Si", "4a", 0, 0, 0], ["Se", "4b", 0.25, 0.2227, 0.1195], ["S", "4b", 0.25, 0.6882, 0.3863]]}}, "notes_on_the_results": {"notes": ["Through its 2 Se and 2 S, Si shares edges with 2 Si.", "The strongest bonds, judged by their lengths, form chains, and the shortest contact between those is Se–S at 3.68 Å.", "The SiS₂ in the mixture lies 7 meV per atom below a measured form, which is in space group Ibam (COD 1010272).", "The SiSe₂ in the mixture lies 15 meV per atom below a measured form, which is in space group Ibam (COD 2107125).", "Another structure of this formula, one from OQMD in space group C2/m, is level with the crystal, and has nearly the same volume.", "No moments survive from a start with parallel spins.", "The band gap is indirect, from a point near k = (0, 0.57, 0) to the zone-boundary point k = (0, 0, 1). The least direct gap lies at the zone-boundary point k = (0, 0, 1). Here k is in the reciprocal axes of the conventional cell."]}, "run_times": {"relaxation_and_ground_state": ["The learned potential PET-MAD, first guess at the structure, which DFT may not use (6 atoms): 11 s on 4 vCPUs (AMD EPYC).", "r²SCAN+rVV10 single point (6 atoms, 72 k-points, spin-polarised): 15 s on 4 vCPUs (AMD EPYC).", "r²SCAN+rVV10 relaxation (6 atoms, 72 k-points, 10 steps): 31 s on 4 vCPUs (AMD EPYC).", "r²SCAN+rVV10 relaxation (6 atoms, 245 k-points, 2 steps): 8 s on 16 vCPUs (AMD EPYC).", "r²SCAN+rVV10 single point with band energies, 2 runs (6 atoms, 72 k-points): 10 s (bands at 11 k-points) and 19 s (bands at 78 k-points) on 4 vCPUs (AMD EPYC).", "Together these used 7.9 vCPU-minutes."]}}